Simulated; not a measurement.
{"formula": "ScZr2NiCu2In3", "space_group": "Amm2", "property": "Bader charges", "method": {"name": "r²SCAN, with Bader's analysis of the density", "program": "our DFT code", "known_error": "In our tests on over 100 crystals, our DFT code's and VASP's mean charges of an element differed by 0.01 e in the median, and by about 0.3 e at most, in perchlorates, where our DFT code's match a calculation with all the electrons."}, "notes": ["A Bader charge is not an oxidation state: in a salt it's usually smaller, and in an alloy it also counts how the atoms share the space.", "Our own script averages the atoms' charges, and gives any maximum of the density on a bond between two like atoms of a non-metal or metalloid to those atoms.", "Electrons between the atoms, as in an electride, count as an atom's unless the density has a maximum there."], "caution": "The crystal's structure or ground state is in some doubt; see the notes after the results.", "structure": {"cell": {"a": 3.57, "b": 12.537, "c": 7.284}, "sites": [["Sc", "2a", 0, 0, 0], ["Zr", "4d", 0, 0.199, 0.4038], ["Ni", "2a", 0, 0, 0.5973], ["Cu", "4e", 0.5, 0.1665, 0.1005], ["In", "2b", 0.5, 0, 0.3371], ["In", "4e", 0.5, 0.1311, 0.7329]], "relaxed_in": "r²SCAN", "starting_structure": "a calculated one from the Open Quantum Materials Database"}, "values": {"mean_charges_e": {"Sc": 1.54, "Zr": 1.42, "Ni": -0.91, "Cu": -1.18, "In": -0.37}, "mean_basin_volumes_Å3": {"Sc": 11.8, "Zr": 15.9, "Ni": 16.0, "Cu": 19.5, "In": 21.5}}, "ground_state": {"method": "r²SCAN", "program": "our DFT code", "energy_above_hull_meV_per_atom": 20, "magnetic_order": "ferromagnetic", "kind_of_order_is_decided_in_this_method": false}, "notes_on_the_results": {"notes": ["The remaining notes are on the crystal's structure and ground state.", "The magnetic order is undecided, since the lowest states are too close to rank with confidence. DFT often gives a metal weak moments that the real one lacks, so this one's may not be real."]}, "run_times": {"this_property": ["Our DFT code, r²SCAN single point with Bader charges (9 atoms, 540 k-points, spin-polarised): 65 s on 16 vCPUs (AMD EPYC)."]}}